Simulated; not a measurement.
{"formula": "PrMgSn", "space_group": "Pnma", "property": "magnetic ground state among collinear orders", "method": {"name": "r²SCAN", "program": "our DFT code", "known_error": "On metals with no moment on V to Ni or in an f shell in our tests, it told rightly whether a magnet has a net moment or is an antiferromagnet in 4 of 7, gave moments to 7 of 18 that have no magnetic order, and made weak magnets' moments several times too large. Its competing phases and elements may have used one too. Put on one zero, their energies agreed within 0.13 meV per atom in nine of ten, but about one magnetic run in fifty ended in another state."}, "notes": ["The moments are spins alone, and a site's is that within a sphere whose radius is about 0.4 of its atom's shortest bond.", "The values with spin–orbit coupling rest on a further run, with no atom moved and the spins started along c. All the others leave it out. That run, and the one without it on the same k-points, are VASP's in r²SCAN, since our DFT code can't add it with our PAW files that hold 4f electrons in the core. VASP's hold them there too.", "A real form can lie above another if it is made at high pressure or temperature. DFT can also misrank two forms, as r²SCAN puts rutile above anatase, and hcp Co above bcc.", "Pr is calculated as trivalent, with its 4f electrons held in the core, so their moment and levels are left out. Its PAW file is pslibrary's, regenerated with an added f projector that was set by agreement with VASP.", "The ground state's values with spin–orbit coupling are our DFT code's without it, plus the changes that VASP finds in r²SCAN, since our DFT code can't add it with our PAW files that hold 4f electrons in the core.", "r²SCAN can give a metal moments that are too large, or that the real one lacks, and can choose the wrong order."], "caution": "Some of these results are doubtful; see the notes after them.", "values": {"magnetic_order_without_4f_moments": "ferromagnetic", "kind_of_order_is_decided_in_this_method": true, "net_moment_without_4f_moments_μB_per_formula_unit": 0.67, "magnetisation_without_4f_moments_T": 0.095, "site_moments_without_4f_moments_μB": {"Pr": 0.26, "Mg": 0.04, "Sn": -0.04}, "spin_polarisation_at_fermi_level_percent_without_4f_moments": -26, "with_spin_orbit": {"sizes_of_spin_moments_without_4f_moments_μB": {"Pr": 0.27}, "net_spin_moment_without_4f_moments_μB_per_formula_unit": 0.69}, "without_it_on_the_same_k_points": {"sizes_of_spin_moments_without_4f_moments_μB": {"Pr": 0.27}, "net_spin_moment_without_4f_moments_μB_per_formula_unit": 0.7}, "list_of_orders": [{"order": "parallel spins", "energy_meV_per_magnetic_atom": 0}, {"order": "spins opposed in half of the Pr–Pr pairs at 4.13 Å and none at 6.30 Å", "energy_meV_per_magnetic_atom": 15.9}, {"order": "spins opposed in half of the Pr–Pr pairs at 4.13 Å and all at 6.30 Å (0.2 μB on only half of the Pr)", "energy_meV_per_magnetic_atom": 17.9}, {"order": "no moments", "energy_meV_per_magnetic_atom": 29}]}, "structure": {"cell": {"a": 7.833, "b": 4.631, "c": 9.085}, "sites": [["Pr", "4c", 0.0197, 0.25, 0.178], ["Mg", "4c", 0.1526, 0.25, 0.5656], ["Sn", "4c", 0.2746, 0.25, 0.8832]], "relaxed_in": "r²SCAN", "starting_structure": "a calculated one from the Materials Project"}, "measured": ["The measured magnetic order is ferromagnetic, with canted moments, by neutron diffraction, on a powder (Lemoine et al., Journal of Magnetism and Magnetic Materials, 2011). The calculation holds the 4f electrons of Pr in the core, and so leaves out their moments.", "A real order can be non-collinear, or repeat over a longer distance than any of the few arrangements that are calculated."], "ground_state": {"method": "r²SCAN", "program": "our DFT code", "energy_above_hull_meV_per_atom": 22}, "notes_on_the_results": {"notes": ["By their coarse meshes of k-points, the list's energies can be several meV off.", "Its only moments lie outside the 4f shells of Pr. The real crystal's order would be set by the 4f moments, which are left out.", "The polarisation is averaged over about 0.1 eV, and is negative since it favours the minority spin.", "The crystal lies 22 meV per atom above another structure of this formula, one from the Materials Project in space group I4/mmm.", "This is the lowest state found from 11 collinear starts. The list's distances and energies, per Pr, are from rougher runs with fewer k-points, on the structure relaxed from parallel spins. With the two compared states relaxed and with the full k-points, the best other state lies 12.9 meV per Pr higher."]}}